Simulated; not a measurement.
{"formula": "KBaAsO4", "space_group": "Pnma", "property": "Raman spectrum", "method": {"name": "harmonic modes at Γ, from force constants, Born charges and Raman tensors by perturbation theory in r²SCAN, with Placzek's formula for a powder's areas at 532 nm and 300 K, off resonance", "program": "The DFT code, with our own scripts for the modes, their symmetries and their areas", "known_error": "In our tests on 40 insulators, half of 110 measured Raman lines were met within 1.4%, and nine in ten within 7%; the line of largest area was the one that is measured strongest in 8 of 10 crystals (whose spectra we took from memory), and no efficiency was set against a measured one."}, "notes": ["Strongest means of largest area. Widths aren't calculated, and a narrow line may stand taller.", "Only a few kinds of bond are examined in naming a mode's motion, so it may also stretch others.", "Wavevectors q are in the reciprocal axes of the conventional cell.", "The remaining notes are on the crystal's structure and ground state.", "The gap in r²SCAN is typically 20 to 30% too narrow, by our tests."], "caution": "Some of these results are doubtful; see the notes after them.", "structure": {"cell": {"a": 7.787, "b": 5.875, "c": 10.334}, "sites": [["K", "4c", 0.1635, 0.25, 0.0796], ["Ba", "4c", 0.4947, 0.25, 0.8021], ["As", "4c", 0.229, 0.25, 0.4184], ["O", "4c", 0.0116, 0.25, 0.4224], ["O", "4c", 0.3087, 0.25, 0.5716], ["O", "8d", 0.2022, 0.5131, 0.8413]], "relaxed_in": "r²SCAN", "starting_structure": "a calculated one from the Materials Project"}, "values": {"lines_allowed_by_symmetry": 42, "strongest_line_cm-1": 826, "strongest_line_percent_of_area": 29, "strongest_line_efficiency_1e-9_per_cm_per_sr": 96, "total_efficiency_1e-9_per_cm_per_sr": 340, "lines": [{"frequency_cm-1": 52, "symmetry": "Ag", "area_percent_of_strongest": 3, "kinetic_energy_and_motion": "Ba 45%, O 34%"}, {"frequency_cm-1": 53, "symmetry": "B1g", "area_percent_of_strongest": "<1", "kinetic_energy_and_motion": "Ba 65%, O 19%, As 15%"}, {"frequency_cm-1": 55, "symmetry": "B3g", "area_percent_of_strongest": 2, "kinetic_energy_and_motion": "Ba 68%, O 26%"}, {"frequency_cm-1": 73, "symmetry": "B3g", "area_percent_of_strongest": 5, "kinetic_energy_and_motion": "O 81%; turns AsO₄ groups"}, {"frequency_cm-1": 80, "symmetry": "Ag", "area_percent_of_strongest": 4, "kinetic_energy_and_motion": "Ba 71%, As 16%"}, {"frequency_cm-1": 82, "symmetry": "B2g", "area_percent_of_strongest": 3, "kinetic_energy_and_motion": "K 61%, Ba 23%"}, {"frequency_cm-1": 91, "symmetry": "B1g", "area_percent_of_strongest": 3, "kinetic_energy_and_motion": "K 38%, O 31%, Ba 18%"}, {"frequency_cm-1": 98, "symmetry": "Ag", "area_percent_of_strongest": 4, "kinetic_energy_and_motion": "K 84%"}, {"frequency_cm-1": 105, "symmetry": "B3g", "area_percent_of_strongest": 3, "kinetic_energy_and_motion": "O 34%, K 32%, As 29%"}, {"frequency_cm-1": 109, "symmetry": "B2g", "area_percent_of_strongest": "<1", "kinetic_energy_and_motion": "K 46%, Ba 28%, As 18%"}, {"frequency_cm-1": 110, "symmetry": "Ag", "area_percent_of_strongest": 1, "kinetic_energy_and_motion": "K 71%"}, {"frequency_cm-1": 116, "symmetry": "B2g", "area_percent_of_strongest": "<1", "kinetic_energy_and_motion": "K 45%, Ba 42%"}, {"frequency_cm-1": 118, "symmetry": "B1g", "area_percent_of_strongest": "<1", "kinetic_energy_and_motion": "O 77%, K 20%; turns AsO₄ groups"}, {"frequency_cm-1": 124, "symmetry": "Ag", "area_percent_of_strongest": 3, "kinetic_energy_and_motion": "O 31%, As 30%, Ba 30%; shifts AsO₄ groups"}, {"frequency_cm-1": 128, "symmetry": "B2g", "area_percent_of_strongest": 3, "kinetic_energy_and_motion": "Ba 29%, As 28%, O 28%"}, {"frequency_cm-1": 134, "symmetry": "B3g", "area_percent_of_strongest": "<1", "kinetic_energy_and_motion": "K 56%, O 24%, As 20%"}, {"frequency_cm-1": 141, "symmetry": "B1g", "area_percent_of_strongest": "<1", "kinetic_energy_and_motion": "K 36%, O 34%, As 21%"}, {"frequency_cm-1": 147, "symmetry": "B2g", "area_percent_of_strongest": 3, "kinetic_energy_and_motion": "O 62%, As 22%"}, {"frequency_cm-1": 152, "symmetry": "Ag", "area_percent_of_strongest": 5, "kinetic_energy_and_motion": "O 40%, K 21%, As 20%"}, {"frequency_cm-1": 154, "symmetry": "Ag", "area_percent_of_strongest": 8, "kinetic_energy_and_motion": "O 64%, As 20%, Ba 15%"}, {"frequency_cm-1": 158, "symmetry": "B3g", "area_percent_of_strongest": 13, "kinetic_energy_and_motion": "O 83%; turns AsO₄ groups"}, {"frequency_cm-1": 159, "symmetry": "B2g", "area_percent_of_strongest": 1, "kinetic_energy_and_motion": "O 40%, Ba 28%, K 20%"}, {"frequency_cm-1": 168, "symmetry": "B2g", "area_percent_of_strongest": "<1", "kinetic_energy_and_motion": "Ba 39%, O 31%, As 27%"}, {"frequency_cm-1": 170, "symmetry": "B1g", "area_percent_of_strongest": 10, "kinetic_energy_and_motion": "O 87%; turns AsO₄ groups"}, {"frequency_cm-1": 314, "symmetry": "Ag", "area_percent_of_strongest": 8, "kinetic_energy_and_motion": "O 99%; bends AsO₄ groups"}, {"frequency_cm-1": 318, "symmetry": "B1g", "area_percent_of_strongest": 14, "kinetic_energy_and_motion": "O 100%; bends AsO₄ groups"}, {"frequency_cm-1": 325, "symmetry": "B3g", "area_percent_of_strongest": 3, "kinetic_energy_and_motion": "O 100%; bends AsO₄ groups"}, {"frequency_cm-1": 332, "symmetry": "B2g", "area_percent_of_strongest": 17, "kinetic_energy_and_motion": "O 99%; bends AsO₄ groups"}, {"frequency_cm-1": 384, "symmetry": "Ag", "area_percent_of_strongest": 3, "kinetic_energy_and_motion": "O 74%, As 25%; bends AsO₄ groups"}, {"frequency_cm-1": 390, "symmetry": "B2g", "area_percent_of_strongest": 5, "kinetic_energy_and_motion": "O 75%, As 23%; bends AsO₄ groups"}, {"frequency_cm-1": 390, "symmetry": "B3g", "area_percent_of_strongest": 4, "kinetic_energy_and_motion": "O 73%, As 26%; bends AsO₄ groups"}, {"frequency_cm-1": 393, "symmetry": "B1g", "area_percent_of_strongest": 6, "kinetic_energy_and_motion": "O 72%, As 26%; bends AsO₄ groups"}, {"frequency_cm-1": 412, "symmetry": "Ag", "area_percent_of_strongest": 7, "kinetic_energy_and_motion": "O 79%, As 20%; bends AsO₄ groups"}, {"frequency_cm-1": 435, "symmetry": "B2g", "area_percent_of_strongest": "<1", "kinetic_energy_and_motion": "O 85%; bends AsO₄ groups"}, {"frequency_cm-1": 782, "symmetry": "Ag", "area_percent_of_strongest": 27, "kinetic_energy_and_motion": "O 81%, As 19%; stretches As–O antisymmetrically"}, {"frequency_cm-1": 793, "symmetry": "B2g", "area_percent_of_strongest": 10, "kinetic_energy_and_motion": "O 82%, As 18%; stretches As–O antisymmetrically"}, {"frequency_cm-1": 805, "symmetry": "B1g", "area_percent_of_strongest": 7, "kinetic_energy_and_motion": "O 79%, As 21%; stretches As–O antisymmetrically"}, {"frequency_cm-1": 807, "symmetry": "B3g", "area_percent_of_strongest": 21, "kinetic_energy_and_motion": "O 79%, As 21%; stretches As–O antisymmetrically"}, {"frequency_cm-1": 807, "symmetry": "Ag", "area_percent_of_strongest": 38, "kinetic_energy_and_motion": "O 83%, As 17%; stretches As–O antisymmetrically"}, {"frequency_cm-1": 813, "symmetry": "B2g", "area_percent_of_strongest": "<1", "kinetic_energy_and_motion": "O 90%; stretches As–O"}, {"frequency_cm-1": 826, "symmetry": "Ag", "area_percent_of_strongest": 100, "kinetic_energy_and_motion": "O 94%; stretches As–O"}, {"frequency_cm-1": 840, "symmetry": "B2g", "area_percent_of_strongest": 2, "kinetic_energy_and_motion": "O 85%; stretches As–O"}], "optical_modes_by_where_symmetry_allows_them": {"Raman": "13Ag + 8B1g + 13B2g + 8B3g", "infrared": "12B1u + 7B2u + 12B3u", "neither Raman nor infrared": "8Au"}, "mean_electronic_permittivity": 2.89}, "ground_state": {"method": "r²SCAN", "program": "dft", "energy_above_hull_meV_per_atom": 0, "magnetic_order": "none"}, "notes_on_the_results": {"notes": ["In the vibration at 826 cm⁻¹, with the largest move of an atom taken as 0.1 Å, the first-order changes of length include −0.01 to +0.11 Å for As–O (1.69 to 1.70 Å long) and −0.09 to 0.00 Å for Ba–O (2.68 to 3.19 Å long, and changing most at 2.68).", "For the three strongest lines, the sites with at least 15% of the kinetic energy are: O3 (82%) in the Ag line at 826 cm⁻¹; O1 (82%) and As (17%) in the Ag line at 807 cm⁻¹; O2 (73%) and As (19%) in the Ag line at 782 cm⁻¹. An element's sites are numbered in the structure's order.", "The lowest frequency is too near zero to tell whether the crystal would distort, since for such a vibration a real one under 24 cm⁻¹ can't be told from an imaginary one.", "An imaginary mode, Au at 9i cm⁻¹, isn't Raman-active, and so isn't among the lines.", "Its harmonic spectrum, by frozen waves, leaves it unsettled whether any mode is imaginary. The lowest came out at 11i cm⁻¹ at q = (1/5, 0, 0)."]}, "run_times": {"this_property": ["r²SCAN DFPT Γ-point phonons, permittivity and Born charges with their ground state (28 atoms, 24 k-points, further k-points of its own for the field's response): 4.1 min on 4 vCPUs (Intel Xeon Platinum 8488C).", "r²SCAN DFPT Raman tensors and χ⁽²⁾ with their ground state (28 atoms, 12 k-points, 24-point k-mesh for the density and further k-points of its own for the field's response): 99 s on 16 vCPUs (Intel Xeon).", "Together these used 43 vCPU-minutes."]}}